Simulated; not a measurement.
{"material": "amorphous Hf₀.₈Sc₀.₂O₁.₉ on GaN", "family": "amorphous insulators on GaN and silicon carbide", "design": {"channel": "GaN", "host": "Hf", "guest": "Sc", "share": 0.2, "nitrogen": 0}, "what": "one periodic stack of amorphous Hf₀.₈Sc₀.₂O₁.₉ and GaN(0001), with two interfaces", "formula": "Ga120Hf32Sc8H18N120O85", "method": "Quenched from the melt with the learned potential PET-MAD, and partly relaxed in r²SCAN with the channel's inner planes held. The barriers use this stack's line-up, HSE06 edges for the channel, and dielectric-dependent PBE0 edges for the vibrating glass. The channel is two mirrored halves, whose backs are capped with hydrogen and face each other across a gap.", "check_against_measurements": {"summary": "Barriers for holes were compared with 18 photoemission values from three groups, mostly of simple oxides on GaN. A change of insulator within one group's values was 0.63 eV off, against 1.03 eV for predicting no change, but among the metal oxides alone it was hardly better than predicting no change. Barriers for electrons failed the same check (1.6 eV off, no better than no change), and oxynitrides, the interface's own dipole and the other properties are unchecked.", "properties": {"barrier for holes": {"bar": "missed, with an error in a change of 0.63 eV, where 0.5 was allowed and predicting no change gives 1.03", "least_change_taken_as_resolved": "0.65 eV"}}, "failed": {"barrier for electrons": "an error in a change of 1.63 eV, against a bar of 0.50 and 1.60 for predicting no change"}}, "known_limit": "Against 12 measured cases on GaN and SiC, ten of this method's conduction edges were within about 0.8 eV, as often high as low. MgO's was about 3 eV too low, and that of an oxide of Al and Ti 1.5 eV too high. So a change in the barrier for electrons between insulators was no better than predicting none.", "caveats": ["By our own rule, a cell is partly crystallised if its cations' strongest Bragg peak is over half a perfect crystal's. Glassy ones have 0.15 to 0.4 of it, and some lie between.", "The hybrid's gaps of these glasses can miss those of real films by about 2 eV either way. Silica's is 9.9 eV against a measured 8.9 (Afanas'ev and Stesmans, 2000), and MgO's barriers on GaN are 2.3 eV for holes and 0.1 for electrons, against a measured 1.2 and 2.8 (Supardan and colleagues, 2019)."], "against_photoemission": "This very pair wasn't compared. In the check's HfO₂ on GaN, the barrier for holes is 0.31 eV above the median of 2 series of measurements (whose values span 1.3 eV). This design may miss by another amount.", "quench_ps": 13.8, "partly_crystallised": false, "strongest_bragg_peak_of_the_cations": 0.45, "barriers_ev": {"electrons": 1.638, "holes": 1.439}, "r2scan_gap_at_one_k_point_ev": 2.421, "largest_force_left_ev_angstrom": 0.587, "structure_from_learned_potential": {"lattice_angstrom": [[9.567, 5.524, 0.0], [-9.567, 5.524, 0.0], [0.0, 0.0, 46.689]], "sites_fractional": [["Ga", 0.001, 0.5071, 0.6016], ["Ga", 0.1674, 0.8394, 0.603], ["Ga", 0.0009, 0.0034, 0.6013], ["Ga", 0.1689, 0.3386, 0.5994], ["Ga", 0.3384, 0.6698, 0.6002], ["Ga", 0.3324, 0.1674, 0.6023], ["Ga", 0.501, 0.5034, 0.5963], ["Ga", 0.6735, 0.8429, 0.6006], ["Ga", 0.5005, 0.0018, 0.6018], ["Ga", 0.6645, 0.3356, 0.6028], ["Ga", 0.8329, 0.6705, 0.5993], ["Ga", 0.8385, 0.1716, 0.6003], ["N", 0.1699, 0.6727, 0.5888], ["N", 0.3339, 0.0012, 0.5879], ["N", 0.1685, 0.1703, 0.5876], ["N", 0.334, 0.5038, 0.5852], ["N", 0.5033, 0.8384, 0.5871], ["N", 0.4993, 0.3319, 0.587], ["N", 0.6693, 0.6742, 0.5863], ["N", 0.8387, 0.0067, 0.5861], ["N", 0.6681, 0.1706, 0.5889], ["N", 0.8313, 0.5001, 0.5878], ["N", 0.0012, 0.8364, 0.5872], ["N", 0.0023, 0.3419, 0.5869], ["Ga", 0.167, 0.6678, 0.546], ["Ga", 0.3332, 0.9997, 0.5459], ["Ga", 0.1671, 0.1668, 0.5456], ["Ga", 0.3328, 0.5005, 0.5442], ["Ga", 0.5007, 0.8343, 0.5454], ["Ga", 0.4998, 0.3316, 0.5452], ["Ga", 0.6677, 0.6687, 0.5447], ["Ga", 0.8344, 0.0008, 0.545], ["Ga", 0.6667, 0.1672, 0.5461], ["Ga", 0.8328, 0.4991, 0.5456], ["Ga", 0.0008, 0.8342, 0.5455], ["Ga", 0.0002, 0.3346, 0.5453], ["N", 0.0, 0.5, 0.5316], ["N", 0.1667, 0.8333, 0.5316], ["N", 0.0, 0.0, 0.5316], ["N", 0.1667, 0.3333, 0.5316], ["N", 0.3333, 0.6667, 0.5316], ["N", 0.3333, 0.1667, 0.5316], ["N", 0.5, 0.5, 0.5316], ["N", 0.6667, 0.8333, 0.5316], ["N", 0.5, 0.0, 0.5316], ["N", 0.6667, 0.3333, 0.5316], ["N", 0.8333, 0.6667, 0.5316], ["N", 0.8333, 0.1667, 0.5316], ["Ga", 0.0, 0.5, 0.4897], ["Ga", 0.1667, 0.8333, 0.4897], ["Ga", 0.0, 0.0, 0.4897], ["Ga", 0.1667, 0.3333, 0.4897], ["Ga", 0.3333, 0.6667, 0.4897], ["Ga", 0.3333, 0.1667, 0.4897], ["Ga", 0.5, 0.5, 0.4897], ["Ga", 0.6667, 0.8333, 0.4897], ["Ga", 0.5, 0.0, 0.4897], ["Ga", 0.6667, 0.3333, 0.4897], ["Ga", 0.8333, 0.6667, 0.4897], ["Ga", 0.8333, 0.1667, 0.4897], ["N", 0.1667, 0.6667, 0.476], ["N", 0.3333, 1.0, 0.476], ["N", 0.1667, 0.1667, 0.476], ["N", 0.3333, 0.5, 0.476], ["N", 0.5, 0.8333, 0.476], ["N", 0.5, 0.3333, 0.476], ["N", 0.6667, 0.6667, 0.476], ["N", 0.8333, 1.0, 0.476], ["N", 0.6667, 0.1667, 0.476], ["N", 0.8333, 0.5, 0.476], ["N", 0.0, 0.8333, 0.476], ["N", 1.0, 0.3333, 0.476], ["Ga", 0.1667, 0.6667, 0.4341], ["Ga", 0.3333, 1.0, 0.4341], ["Ga", 0.1667, 0.1667, 0.4341], ["Ga", 0.3333, 0.5, 0.4341], ["Ga", 0.5, 0.8333, 0.4341], ["Ga", 0.5, 0.3333, 0.4341], ["Ga", 0.6667, 0.6667, 0.4341], ["Ga", 0.8333, 1.0, 0.4341], ["Ga", 0.6667, 0.1667, 0.4341], ["Ga", 0.8333, 0.5, 0.4341], ["Ga", 0.0, 0.8333, 0.4341], ["Ga", 1.0, 0.3333, 0.4341], ["N", 0.0, 0.5, 0.4204], ["N", 0.1667, 0.8333, 0.4204], ["N", 0.0, 0.0, 0.4204], ["N", 0.1667, 0.3333, 0.4204], ["N", 0.3333, 0.6667, 0.4204], ["N", 0.3333, 0.1667, 0.4204], ["N", 0.5, 0.5, 0.4204], ["N", 0.6667, 0.8333, 0.4204], ["N", 0.5, 0.0, 0.4204], ["N", 0.6667, 0.3333, 0.4204], ["N", 0.8333, 0.6667, 0.4204], ["N", 0.8333, 0.1667, 0.4204], ["Ga", 0.0, 0.5, 0.3784], ["Ga", 0.1667, 0.8333, 0.3784], ["Ga", 0.0, 0.0, 0.3784], ["Ga", 0.1667, 0.3333, 0.3784], ["Ga", 0.3333, 0.6667, 0.3784], ["Ga", 0.3333, 0.1667, 0.3784], ["Ga", 0.5, 0.5, 0.3784], ["Ga", 0.6667, 0.8333, 0.3784], ["Ga", 0.5, 0.0, 0.3784], ["Ga", 0.6667, 0.3333, 0.3784], ["Ga", 0.8333, 0.6667, 0.3784], ["Ga", 0.8333, 0.1667, 0.3784], ["N", 0.1667, 0.6667, 0.3647], ["N", 0.3333, 1.0, 0.3647], ["N", 0.1667, 0.1667, 0.3647], ["N", 0.3333, 0.5, 0.3647], ["N", 0.5, 0.8333, 0.3647], ["N", 0.5, 0.3333, 0.3647], ["N", 0.6667, 0.6667, 0.3647], ["N", 0.8333, 1.0, 0.3647], ["N", 0.6667, 0.1667, 0.3647], ["N", 0.8333, 0.5, 0.3647], ["N", 0.0, 0.8333, 0.3647], ["N", 1.0, 0.3333, 0.3647], ["H", 0.3333, 1.0, 0.3429], ["H", 0.1667, 0.1667, 0.3429], ["H", 0.3333, 0.5, 0.3429], ["H", 0.5, 0.8333, 0.3429], ["H", 0.6667, 0.6667, 0.3429], ["H", 0.6667, 0.1667, 0.3429], ["H", 0.8333, 0.5, 0.3429], ["H", 0.0, 0.8333, 0.3429], ["H", 1.0, 0.3333, 0.3429], ["Ga", 0.9938, 0.4948, 0.0022], ["Ga", 0.1616, 0.8344, 0.9994], ["Ga", 0.9893, 0.9938, 0.0011], ["Ga", 0.1613, 0.3288, 0.9996], ["Ga", 0.3275, 0.6609, 0.0012], ["Ga", 0.3314, 0.1641, 0.0002], ["Ga", 0.4971, 0.4982, 0.9996], ["Ga", 0.664, 0.8318, 0.0003], ["Ga", 0.4951, 0.9939, 0.9998], ["Ga", 0.665, 0.3343, 0.999], ["Ga", 0.8334, 0.6651, 0.9991], ["Ga", 0.8309, 0.1667, 0.9998], ["N", 0.1625, 0.6668, 0.0129], ["N", 0.3304, 0.997, 0.0137], ["N", 0.1617, 0.1614, 0.0125], ["N", 0.3293, 0.4958, 0.0139], ["N", 0.4951, 0.8279, 0.0138], ["N", 0.4975, 0.3312, 0.0138], ["N", 0.6665, 0.6657, 0.0126], ["N", 0.8264, 0.999, 0.0148], ["N", 0.6611, 0.1644, 0.0123], ["N", 0.8294, 0.4986, 0.0143], ["N", 0.9962, 0.8307, 0.0142], ["N", 0.9965, 0.33, 0.0147], ["Ga", 0.1663, 0.6673, 0.0555], ["Ga", 0.3331, 0.9996, 0.0555], ["Ga", 0.1662, 0.1661, 0.0552], ["Ga", 0.3331, 0.4992, 0.0556], ["Ga", 0.4998, 0.8329, 0.0557], ["Ga", 0.5001, 0.3332, 0.0554], ["Ga", 0.6671, 0.6666, 0.055], ["Ga", 0.8324, 0.0001, 0.056], ["Ga", 0.6661, 0.1667, 0.0549], ["Ga", 0.8324, 0.4999, 0.0558], ["Ga", 0.9995, 0.8326, 0.0557], ["Ga", 0.9996, 0.3324, 0.056], ["N", 0.0, 0.5, 0.0693], ["N", 0.1667, 0.8333, 0.0693], ["N", 0.0, 0.0, 0.0693], ["N", 0.1667, 0.3333, 0.0693], ["N", 0.3333, 0.6667, 0.0693], ["N", 0.3333, 0.1667, 0.0693], ["N", 0.5, 0.5, 0.0693], ["N", 0.6667, 0.8333, 0.0693], ["N", 0.5, 0.0, 0.0693], ["N", 0.6667, 0.3333, 0.0693], ["N", 0.8333, 0.6667, 0.0693], ["N", 0.8333, 0.1667, 0.0693], ["Ga", 0.0, 0.5, 0.1113], ["Ga", 0.1667, 0.8333, 0.1113], ["Ga", 0.0, 0.0, 0.1113], ["Ga", 0.1667, 0.3333, 0.1113], ["Ga", 0.3333, 0.6667, 0.1113], ["Ga", 0.3333, 0.1667, 0.1113], ["Ga", 0.5, 0.5, 0.1113], ["Ga", 0.6667, 0.8333, 0.1113], ["Ga", 0.5, 0.0, 0.1113], ["Ga", 0.6667, 0.3333, 0.1113], ["Ga", 0.8333, 0.6667, 0.1113], ["Ga", 0.8333, 0.1667, 0.1113], ["N", 0.1667, 0.6667, 0.125], ["N", 0.3333, 1.0, 0.125], ["N", 0.1667, 0.1667, 0.125], ["N", 0.3333, 0.5, 0.125], ["N", 0.5, 0.8333, 0.125], ["N", 0.5, 0.3333, 0.125], ["N", 0.6667, 0.6667, 0.125], ["N", 0.8333, 1.0, 0.125], ["N", 0.6667, 0.1667, 0.125], ["N", 0.8333, 0.5, 0.125], ["N", 0.0, 0.8333, 0.125], ["N", 1.0, 0.3333, 0.125], ["Ga", 0.1667, 0.6667, 0.1669], ["Ga", 0.3333, 1.0, 0.1669], ["Ga", 0.1667, 0.1667, 0.1669], ["Ga", 0.3333, 0.5, 0.1669], ["Ga", 0.5, 0.8333, 0.1669], ["Ga", 0.5, 0.3333, 0.1669], ["Ga", 0.6667, 0.6667, 0.1669], ["Ga", 0.8333, 1.0, 0.1669], ["Ga", 0.6667, 0.1667, 0.1669], ["Ga", 0.8333, 0.5, 0.1669], ["Ga", 0.0, 0.8333, 0.1669], ["Ga", 1.0, 0.3333, 0.1669], ["N", 0.0, 0.5, 0.1806], ["N", 0.1667, 0.8333, 0.1806], ["N", 0.0, 0.0, 0.1806], ["N", 0.1667, 0.3333, 0.1806], ["N", 0.3333, 0.6667, 0.1806], ["N", 0.3333, 0.1667, 0.1806], ["N", 0.5, 0.5, 0.1806], ["N", 0.6667, 0.8333, 0.1806], ["N", 0.5, 0.0, 0.1806], ["N", 0.6667, 0.3333, 0.1806], ["N", 0.8333, 0.6667, 0.1806], ["N", 0.8333, 0.1667, 0.1806], ["Ga", 0.0, 0.5, 0.2225], ["Ga", 0.1667, 0.8333, 0.2225], ["Ga", 0.0, 0.0, 0.2225], ["Ga", 0.1667, 0.3333, 0.2225], ["Ga", 0.3333, 0.6667, 0.2225], ["Ga", 0.3333, 0.1667, 0.2225], ["Ga", 0.5, 0.5, 0.2225], ["Ga", 0.6667, 0.8333, 0.2225], ["Ga", 0.5, 0.0, 0.2225], ["Ga", 0.6667, 0.3333, 0.2225], ["Ga", 0.8333, 0.6667, 0.2225], ["Ga", 0.8333, 0.1667, 0.2225], ["N", 0.1667, 0.6667, 0.2362], ["N", 0.3333, 1.0, 0.2362], ["N", 0.1667, 0.1667, 0.2362], ["N", 0.3333, 0.5, 0.2362], ["N", 0.5, 0.8333, 0.2362], ["N", 0.5, 0.3333, 0.2362], ["N", 0.6667, 0.6667, 0.2362], ["N", 0.8333, 1.0, 0.2362], ["N", 0.6667, 0.1667, 0.2362], ["N", 0.8333, 0.5, 0.2362], ["N", 0.0, 0.8333, 0.2362], ["N", 1.0, 0.3333, 0.2362], ["H", 0.3333, 1.0, 0.2581], ["H", 0.1667, 0.1667, 0.2581], ["H", 0.3333, 0.5, 0.2581], ["H", 0.5, 0.8333, 0.2581], ["H", 0.6667, 0.6667, 0.2581], ["H", 0.6667, 0.1667, 0.2581], ["H", 0.8333, 0.5, 0.2581], ["H", 0.0, 0.8333, 0.2581], ["H", 1.0, 0.3333, 0.2581], ["O", 0.9986, 0.5218, 0.6425], ["O", 0.5012, 0.5205, 0.7411], ["O", 0.676, 0.902, 0.8344], ["O", 0.535, 0.4944, 0.8594], ["O", 0.2637, 0.1879, 0.8094], ["Hf", 0.6475, 0.506, 0.6629], ["O", 0.8171, 0.2781, 0.7509], ["O", 0.3351, 0.1247, 0.6976], ["O", 0.0222, 0.0234, 0.8521], ["O", 0.8193, 0.2888, 0.9022], ["O", 0.9047, 0.2375, 0.6944], ["Hf", 0.9871, 0.4014, 0.8767], ["O", 0.3225, 0.1394, 0.6415], ["O", 0.3769, 0.6713, 0.8542], ["Hf", 0.4178, 0.3003, 0.7234], ["O", 0.1294, 0.4589, 0.7431], ["Sc", 0.0164, 0.3661, 0.6608], ["Hf", 0.0966, 0.1996, 0.8225], ["Hf", 0.851, 0.5115, 0.9349], ["O", 0.9987, 0.281, 0.8483], ["Hf", 0.3564, 0.5052, 0.6628], ["O", 0.4974, 0.1752, 0.8068], ["O", 0.9333, 0.0253, 0.801], ["O", 0.068, 0.5884, 0.8552], ["O", 0.6387, 0.3373, 0.6441], ["O", 0.1447, 0.3355, 0.9608], ["O", 0.2569, 0.3093, 0.8538], ["O", 0.7848, 0.428, 0.8599], ["Hf", 0.4451, 0.3288, 0.8252], ["Sc", 0.1349, 0.1114, 0.8873], ["O", 0.0431, 0.6323, 0.7046], ["O", 0.3366, 0.6482, 0.7919], ["Sc", 0.1349, 0.7508, 0.8881], ["Hf", 0.6561, 0.5609, 0.7718], ["O", 0.4961, 0.1606, 0.916], ["O", 0.1715, 0.9566, 0.9055], ["Hf", 0.4744, 0.7936, 0.9353], ["O", 0.0386, 0.5594, 0.9121], ["O", 0.4637, 0.4024, 0.6861], ["Hf", 0.9289, 0.7116, 0.7295], ["O", 0.5637, 0.0388, 0.8642], ["O", 0.138, 0.8411, 0.6425], ["O", 0.0019, 0.0069, 0.6408], ["Hf", 0.2256, 0.6551, 0.7186], ["Sc", 0.8646, 0.0429, 0.6651], ["O", 0.9282, 0.948, 0.9635], ["O", 0.86, 0.6886, 0.8398], ["O", 0.7233, 0.7735, 0.8729], ["O", 0.5709, 0.339, 0.7514], ["O", 0.6463, 0.8945, 0.7504], ["Hf", 0.7373, 0.5973, 0.8751], ["Hf", 0.8565, 0.9207, 0.7633], ["Hf", 0.8337, 0.867, 0.8323], ["Hf", 0.157, 0.0295, 0.6699], ["O", 0.6908, 0.945, 0.6938], ["Hf", 0.3206, 0.4862, 0.7677], ["O", 0.5018, 0.5027, 0.6354], ["O", 0.4659, 0.6583, 0.905], ["O", 0.6795, 0.3676, 0.9596], ["Hf", 0.3602, 0.4721, 0.8813], ["O", 0.6468, 0.8404, 0.9602], ["O", 0.6961, 0.8879, 0.639], ["Hf", 0.9849, 0.6822, 0.6656], ["O", 0.2512, 0.2959, 0.7398], ["O", 0.5624, 0.0638, 0.7588], ["Hf", 0.4388, 0.8463, 0.7676], ["O", 0.0067, 0.8869, 0.7514], ["O", 0.162, 0.4252, 0.8985], ["O", 0.4597, 0.9495, 0.9605], ["Hf", 0.068, 0.2637, 0.7197], ["Hf", 0.4918, 0.3403, 0.9374], ["Hf", 0.8118, 0.0077, 0.9377], ["O", 0.0604, 0.5849, 0.8008], ["O", 0.2424, 0.854, 0.8516], ["Hf", 0.3339, 0.9911, 0.9353], ["O", 0.9842, 0.4804, 0.9624], ["Sc", 0.4944, 0.1494, 0.6672], ["O", 0.1926, 0.4611, 0.6902], ["O", 0.3122, 0.6434, 0.9601], ["O", 0.7537, 0.7288, 0.7372], ["Hf", 0.5246, 0.8471, 0.6644], ["O", 0.0819, 0.1454, 0.688], ["O", 0.3768, 0.672, 0.6393], ["O", 0.349, 0.3259, 0.908], ["O", 0.9107, 0.6929, 0.9038], ["O", 0.3984, 0.6689, 0.7407], ["O", 0.8189, 0.6493, 0.639], ["O", 0.8307, 0.1569, 0.9607], ["O", 0.8771, 0.1915, 0.6391], ["Sc", 0.5843, 0.7261, 0.7217], ["O", 0.8673, 0.6666, 0.9593], ["Hf", 0.6326, 0.2361, 0.8844], ["O", 0.0218, 0.8503, 0.6909], ["Hf", 0.7161, 0.1019, 0.7259], ["O", 0.7506, 0.7539, 0.7934], ["O", 0.7969, 0.5875, 0.6926], ["Hf", 0.2457, 0.6912, 0.8258], ["O", 0.8461, 0.5741, 0.7623], ["O", 0.6667, 0.4408, 0.9078], ["O", 0.3931, 0.8857, 0.8077], ["O", 0.8261, 0.3345, 0.8047], ["O", 0.9145, 0.1014, 0.7406], ["Hf", 0.5708, 0.8319, 0.8698], ["Hf", 0.8732, 0.5227, 0.8215], ["O", 0.6067, 0.1474, 0.6988], ["Sc", 0.9946, 0.8578, 0.9351], ["O", 0.3567, 0.1632, 0.9605], ["Hf", 0.6542, 0.2572, 0.7776], ["O", 0.6417, 0.9361, 0.9094], ["O", 0.1836, 0.3738, 0.6383], ["O", 0.9703, 0.0287, 0.9119], ["O", 0.4634, 0.2116, 0.8592], ["O", 0.1346, 0.35, 0.792], ["O", 0.4561, 0.4719, 0.7949], ["O", 0.1567, 0.8696, 0.9598], ["O", 0.5348, 0.6677, 0.6809], ["O", 0.2657, 0.8016, 0.7477], ["Hf", 0.4173, 0.029, 0.8381], ["O", 0.6688, 0.4465, 0.8059], ["Hf", 0.1463, 0.4851, 0.9401], ["Sc", 0.9929, 0.4026, 0.7775], ["O", 0.365, 0.7858, 0.6913], ["O", 0.4984, 0.9963, 0.6423], ["O", 0.3241, 0.824, 0.9123], ["O", 0.4924, 0.4841, 0.9609]]}, "structure_after_r2scan": {"lattice_angstrom": [[9.567, 5.524, 0.0], [-9.567, 5.524, 0.0], [0.0, 0.0, 46.689]], "sites_fractional": [["Ga", 0.0012, 0.5039, 0.6013], ["Ga", 0.1675, 0.8373, 0.6026], ["Ga", 0.0014, 0.0012, 0.6014], ["Ga", 0.1704, 0.341, 0.6001], ["Ga", 0.3411, 0.6739, 0.5994], ["Ga", 0.3337, 0.167, 0.6027], ["Ga", 0.4979, 0.4994, 0.5981], ["Ga", 0.6699, 0.8425, 0.6017], ["Ga", 0.4999, 0.0028, 0.6013], ["Ga", 0.666, 0.3349, 0.6026], ["Ga", 0.833, 0.6688, 0.5997], ["Ga", 0.8394, 0.1696, 0.6008], ["N", 0.1696, 0.671, 0.5885], ["N", 0.3328, 0.0009, 0.5876], ["N", 0.169, 0.1709, 0.5884], ["N", 0.3353, 0.5054, 0.5855], ["N", 0.5052, 0.8414, 0.5864], ["N", 0.4995, 0.3313, 0.5871], ["N", 0.6668, 0.6722, 0.5877], ["N", 0.8379, 0.0035, 0.5868], ["N", 0.6701, 0.1699, 0.5887], ["N", 0.8329, 0.5, 0.5875], ["N", 0.0012, 0.8348, 0.5872], ["N", 0.0024, 0.3394, 0.5869], ["Ga", 0.1669, 0.6675, 0.5459], ["Ga", 0.333, 0.9999, 0.5459], ["Ga", 0.1673, 0.1672, 0.546], ["Ga", 0.3332, 0.5006, 0.5445], ["Ga", 0.5013, 0.8349, 0.5451], ["Ga", 0.4997, 0.3319, 0.5455], ["Ga", 0.667, 0.6683, 0.5455], ["Ga", 0.8341, 0.0003, 0.5454], ["Ga", 0.6672, 0.1672, 0.5462], ["Ga", 0.8329, 0.4992, 0.5456], ["Ga", 0.0006, 0.8339, 0.5455], ["Ga", 0.0003, 0.3343, 0.5453], ["N", 0.0, 0.5, 0.5316], ["N", 0.1667, 0.8333, 0.5316], ["N", 0.0, 0.0, 0.5316], ["N", 0.1667, 0.3333, 0.5316], ["N", 0.3333, 0.6667, 0.5316], ["N", 0.3333, 0.1667, 0.5316], ["N", 0.5, 0.5, 0.5316], ["N", 0.6667, 0.8333, 0.5316], ["N", 0.5, 0.0, 0.5316], ["N", 0.6667, 0.3333, 0.5316], ["N", 0.8333, 0.6667, 0.5316], ["N", 0.8333, 0.1667, 0.5316], ["Ga", 0.0, 0.5, 0.4897], ["Ga", 0.1667, 0.8333, 0.4897], ["Ga", 0.0, 0.0, 0.4897], ["Ga", 0.1667, 0.3333, 0.4897], ["Ga", 0.3333, 0.6667, 0.4897], ["Ga", 0.3333, 0.1667, 0.4897], ["Ga", 0.5, 0.5, 0.4897], ["Ga", 0.6667, 0.8333, 0.4897], ["Ga", 0.5, 0.0, 0.4897], ["Ga", 0.6667, 0.3333, 0.4897], ["Ga", 0.8333, 0.6667, 0.4897], ["Ga", 0.8333, 0.1667, 0.4897], ["N", 0.1667, 0.6667, 0.476], ["N", 0.3333, 1.0, 0.476], ["N", 0.1667, 0.1667, 0.476], ["N", 0.3333, 0.5, 0.476], ["N", 0.5, 0.8333, 0.476], ["N", 0.5, 0.3333, 0.476], ["N", 0.6667, 0.6667, 0.476], ["N", 0.8333, 1.0, 0.476], ["N", 0.6667, 0.1667, 0.476], ["N", 0.8333, 0.5, 0.476], ["N", 0.0, 0.8333, 0.476], ["N", 1.0, 0.3333, 0.476], ["Ga", 0.1667, 0.6667, 0.4341], ["Ga", 0.3333, 1.0, 0.4341], ["Ga", 0.1667, 0.1667, 0.4341], ["Ga", 0.3333, 0.5, 0.4341], ["Ga", 0.5, 0.8333, 0.4341], ["Ga", 0.5, 0.3333, 0.4341], ["Ga", 0.6667, 0.6667, 0.4341], ["Ga", 0.8333, 1.0, 0.4341], ["Ga", 0.6667, 0.1667, 0.4341], ["Ga", 0.8333, 0.5, 0.4341], ["Ga", 0.0, 0.8333, 0.4341], ["Ga", 1.0, 0.3333, 0.4341], ["N", 0.0, 0.5, 0.4204], ["N", 0.1667, 0.8333, 0.4204], ["N", 0.0, 0.0, 0.4204], ["N", 0.1667, 0.3333, 0.4204], ["N", 0.3333, 0.6667, 0.4204], ["N", 0.3333, 0.1667, 0.4204], ["N", 0.5, 0.5, 0.4204], ["N", 0.6667, 0.8333, 0.4204], ["N", 0.5, 0.0, 0.4204], ["N", 0.6667, 0.3333, 0.4204], ["N", 0.8333, 0.6667, 0.4204], ["N", 0.8333, 0.1667, 0.4204], ["Ga", 0.0, 0.5, 0.3784], ["Ga", 0.1667, 0.8333, 0.3784], ["Ga", 0.0, 0.0, 0.3784], ["Ga", 0.1667, 0.3333, 0.3784], ["Ga", 0.3333, 0.6667, 0.3784], ["Ga", 0.3333, 0.1667, 0.3784], ["Ga", 0.5, 0.5, 0.3784], ["Ga", 0.6667, 0.8333, 0.3784], ["Ga", 0.5, 0.0, 0.3784], ["Ga", 0.6667, 0.3333, 0.3784], ["Ga", 0.8333, 0.6667, 0.3784], ["Ga", 0.8333, 0.1667, 0.3784], ["N", 0.1667, 0.6667, 0.3647], ["N", 0.3333, 1.0, 0.3647], ["N", 0.1667, 0.1667, 0.3647], ["N", 0.3333, 0.5, 0.3647], ["N", 0.5, 0.8333, 0.3647], ["N", 0.5, 0.3333, 0.3647], ["N", 0.6667, 0.6667, 0.3647], ["N", 0.8333, 1.0, 0.3647], ["N", 0.6667, 0.1667, 0.3647], ["N", 0.8333, 0.5, 0.3647], ["N", 0.0, 0.8333, 0.3647], ["N", 1.0, 0.3333, 0.3647], ["H", 0.3333, 1.0, 0.3429], ["H", 0.1667, 0.1667, 0.3429], ["H", 0.3333, 0.5, 0.3429], ["H", 0.5, 0.8333, 0.3429], ["H", 0.6667, 0.6667, 0.3429], ["H", 0.6667, 0.1667, 0.3429], ["H", 0.8333, 0.5, 0.3429], ["H", 0.0, 0.8333, 0.3429], ["H", 1.0, 0.3333, 0.3429], ["Ga", 0.9973, 0.4968, 0.0032], ["Ga", 0.1621, 0.8344, 0.9999], ["Ga", 0.9896, 0.9953, 0.0001], ["Ga", 0.1615, 0.3279, 0.9998], ["Ga", 0.3297, 0.6602, 0.0011], ["Ga", 0.3338, 0.1627, 0.9995], ["Ga", 0.4968, 0.4944, 0.9984], ["Ga", 0.6672, 0.8341, 0.9984], ["Ga", 0.4948, 0.991, 0.9993], ["Ga", 0.6659, 0.3323, 0.9997], ["Ga", 0.8337, 0.666, 1.0], ["Ga", 0.8308, 0.1658, 1.0], ["N", 0.1664, 0.6684, 0.0135], ["N", 0.3319, 0.9965, 0.0137], ["N", 0.164, 0.1611, 0.0121], ["N", 0.3307, 0.4943, 0.0136], ["N", 0.4979, 0.8269, 0.0134], ["N", 0.4983, 0.3299, 0.0137], ["N", 0.6647, 0.6652, 0.0118], ["N", 0.827, 0.9986, 0.0146], ["N", 0.6605, 0.1621, 0.0126], ["N", 0.8307, 0.4988, 0.0145], ["N", 0.9968, 0.8325, 0.0143], ["N", 0.997, 0.3296, 0.0149], ["Ga", 0.1673, 0.6679, 0.0557], ["Ga", 0.3335, 0.9999, 0.0554], ["Ga", 0.1665, 0.1658, 0.0549], ["Ga", 0.3333, 0.4989, 0.0554], ["Ga", 0.5004, 0.8329, 0.0553], ["Ga", 0.4999, 0.333, 0.0552], ["Ga", 0.6662, 0.6667, 0.0546], ["Ga", 0.8322, 0.9997, 0.0557], ["Ga", 0.6657, 0.1661, 0.0549], ["Ga", 0.8323, 0.4999, 0.056], ["Ga", 0.9996, 0.8333, 0.0557], ["Ga", 0.9996, 0.3321, 0.0561], ["N", 0.0, 0.5, 0.0693], ["N", 0.1667, 0.8333, 0.0693], ["N", 0.0, 0.0, 0.0693], ["N", 0.1667, 0.3333, 0.0693], ["N", 0.3333, 0.6667, 0.0693], ["N", 0.3333, 0.1667, 0.0693], ["N", 0.5, 0.5, 0.0693], ["N", 0.6667, 0.8333, 0.0693], ["N", 0.5, 0.0, 0.0693], ["N", 0.6667, 0.3333, 0.0693], ["N", 0.8333, 0.6667, 0.0693], ["N", 0.8333, 0.1667, 0.0693], ["Ga", 0.0, 0.5, 0.1113], ["Ga", 0.1667, 0.8333, 0.1113], ["Ga", 0.0, 0.0, 0.1113], ["Ga", 0.1667, 0.3333, 0.1113], ["Ga", 0.3333, 0.6667, 0.1113], ["Ga", 0.3333, 0.1667, 0.1113], ["Ga", 0.5, 0.5, 0.1113], ["Ga", 0.6667, 0.8333, 0.1113], ["Ga", 0.5, 0.0, 0.1113], ["Ga", 0.6667, 0.3333, 0.1113], ["Ga", 0.8333, 0.6667, 0.1113], ["Ga", 0.8333, 0.1667, 0.1113], ["N", 0.1667, 0.6667, 0.125], ["N", 0.3333, 1.0, 0.125], ["N", 0.1667, 0.1667, 0.125], ["N", 0.3333, 0.5, 0.125], ["N", 0.5, 0.8333, 0.125], ["N", 0.5, 0.3333, 0.125], ["N", 0.6667, 0.6667, 0.125], ["N", 0.8333, 1.0, 0.125], ["N", 0.6667, 0.1667, 0.125], ["N", 0.8333, 0.5, 0.125], ["N", 0.0, 0.8333, 0.125], ["N", 1.0, 0.3333, 0.125], ["Ga", 0.1667, 0.6667, 0.1669], ["Ga", 0.3333, 1.0, 0.1669], ["Ga", 0.1667, 0.1667, 0.1669], ["Ga", 0.3333, 0.5, 0.1669], ["Ga", 0.5, 0.8333, 0.1669], ["Ga", 0.5, 0.3333, 0.1669], ["Ga", 0.6667, 0.6667, 0.1669], ["Ga", 0.8333, 1.0, 0.1669], ["Ga", 0.6667, 0.1667, 0.1669], ["Ga", 0.8333, 0.5, 0.1669], ["Ga", 0.0, 0.8333, 0.1669], ["Ga", 1.0, 0.3333, 0.1669], ["N", 0.0, 0.5, 0.1806], ["N", 0.1667, 0.8333, 0.1806], ["N", 0.0, 0.0, 0.1806], ["N", 0.1667, 0.3333, 0.1806], ["N", 0.3333, 0.6667, 0.1806], ["N", 0.3333, 0.1667, 0.1806], ["N", 0.5, 0.5, 0.1806], ["N", 0.6667, 0.8333, 0.1806], ["N", 0.5, 0.0, 0.1806], ["N", 0.6667, 0.3333, 0.1806], ["N", 0.8333, 0.6667, 0.1806], ["N", 0.8333, 0.1667, 0.1806], ["Ga", 0.0, 0.5, 0.2225], ["Ga", 0.1667, 0.8333, 0.2225], ["Ga", 0.0, 0.0, 0.2225], ["Ga", 0.1667, 0.3333, 0.2225], ["Ga", 0.3333, 0.6667, 0.2225], ["Ga", 0.3333, 0.1667, 0.2225], ["Ga", 0.5, 0.5, 0.2225], ["Ga", 0.6667, 0.8333, 0.2225], ["Ga", 0.5, 0.0, 0.2225], ["Ga", 0.6667, 0.3333, 0.2225], ["Ga", 0.8333, 0.6667, 0.2225], ["Ga", 0.8333, 0.1667, 0.2225], ["N", 0.1667, 0.6667, 0.2362], ["N", 0.3333, 1.0, 0.2362], ["N", 0.1667, 0.1667, 0.2362], ["N", 0.3333, 0.5, 0.2362], ["N", 0.5, 0.8333, 0.2362], ["N", 0.5, 0.3333, 0.2362], ["N", 0.6667, 0.6667, 0.2362], ["N", 0.8333, 1.0, 0.2362], ["N", 0.6667, 0.1667, 0.2362], ["N", 0.8333, 0.5, 0.2362], ["N", 0.0, 0.8333, 0.2362], ["N", 1.0, 0.3333, 0.2362], ["H", 0.3333, 1.0, 0.2581], ["H", 0.1667, 0.1667, 0.2581], ["H", 0.3333, 0.5, 0.2581], ["H", 0.5, 0.8333, 0.2581], ["H", 0.6667, 0.6667, 0.2581], ["H", 0.6667, 0.1667, 0.2581], ["H", 0.8333, 0.5, 0.2581], ["H", 0.0, 0.8333, 0.2581], ["H", 1.0, 0.3333, 0.2581], ["O", 0.9985, 0.5109, 0.6422], ["O", 0.5064, 0.4894, 0.7419], ["O", 0.6796, 0.8718, 0.8329], ["O", 0.5489, 0.4825, 0.8607], ["O", 0.2734, 0.1169, 0.824], ["Hf", 0.6453, 0.5062, 0.664], ["O", 0.8214, 0.2409, 0.7513], ["O", 0.3287, 0.0957, 0.6988], ["O", 0.0226, 0.9965, 0.8536], ["O", 0.823, 0.1917, 0.9017], ["O", 0.8995, 0.2088, 0.6951], ["Hf", 0.9786, 0.3513, 0.8786], ["O", 0.3243, 0.1353, 0.6421], ["O", 0.3752, 0.6467, 0.8538], ["Hf", 0.4233, 0.2721, 0.7257], ["O", 0.1303, 0.4366, 0.7447], ["Sc", 0.0141, 0.3553, 0.6618], ["Hf", 0.1101, 0.1679, 0.8239], ["Hf", 0.8529, 0.514, 0.9377], ["O", 0.0185, 0.2434, 0.8506], ["Hf", 0.3588, 0.5378, 0.6621], ["O", 0.5059, 0.153, 0.8066], ["O", 0.9451, 0.9964, 0.8015], ["O", 0.0636, 0.5478, 0.8567], ["O", 0.64, 0.3348, 0.6422], ["O", 0.139, 0.3304, 0.961], ["O", 0.2868, 0.3223, 0.8477], ["O", 0.7944, 0.3507, 0.8631], ["Hf", 0.467, 0.3177, 0.8294], ["Sc", 0.1348, 0.0968, 0.8885], ["O", 0.0567, 0.6171, 0.703], ["O", 0.3346, 0.6179, 0.7936], ["Sc", 0.121, 0.7173, 0.8879], ["Hf", 0.6664, 0.5306, 0.772], ["O", 0.5077, 0.1415, 0.916], ["O", 0.1743, 0.9538, 0.9064], ["Hf", 0.4738, 0.783, 0.9345], ["O", 0.0059, 0.5057, 0.9115], ["O", 0.518, 0.346, 0.6894], ["Hf", 0.9331, 0.6866, 0.7285], ["O", 0.5287, 0.9808, 0.86], ["O", 0.1412, 0.833, 0.6424], ["O", 0.0008, 0.9919, 0.6409], ["Hf", 0.2261, 0.6184, 0.7193], ["Sc", 0.8713, 0.0307, 0.6656], ["O", 0.932, 0.9618, 0.9625], ["O", 0.8607, 0.6524, 0.8442], ["O", 0.7323, 0.7704, 0.8755], ["O", 0.5731, 0.3058, 0.7533], ["O", 0.6495, 0.8671, 0.7515], ["Hf", 0.7422, 0.6005, 0.8791], ["Hf", 0.8617, 0.89, 0.7638], ["Hf", 0.8399, 0.8415, 0.8324], ["Hf", 0.159, 0.0116, 0.6701], ["O", 0.7038, 0.9088, 0.6955], ["Hf", 0.3245, 0.4564, 0.7687], ["O", 0.4806, 0.4842, 0.6371], ["O", 0.4728, 0.6487, 0.9041], ["O", 0.6843, 0.3615, 0.9603], ["Hf", 0.3627, 0.4614, 0.8804], ["O", 0.6518, 0.8469, 0.958], ["O", 0.6863, 0.8911, 0.6404], ["Hf", 0.9854, 0.6691, 0.6648], ["O", 0.2529, 0.2764, 0.7391], ["O", 0.5627, 0.0327, 0.7582], ["Hf", 0.4363, 0.8155, 0.7686], ["O", 0.0115, 0.857, 0.7525], ["O", 0.1722, 0.414, 0.8993], ["O", 0.4534, 0.9344, 0.9606], ["Hf", 0.0674, 0.2386, 0.7199], ["Hf", 0.4978, 0.3277, 0.9353], ["Hf", 0.8105, 0.0268, 0.9332], ["O", 0.0527, 0.5479, 0.8026], ["O", 0.2217, 0.8177, 0.8517], ["Hf", 0.3309, 0.9785, 0.935], ["O", 0.9996, 0.4978, 0.9638], ["Sc", 0.4943, 0.1612, 0.6674], ["O", 0.1886, 0.4393, 0.6912], ["O", 0.3176, 0.6327, 0.9603], ["O", 0.7567, 0.7031, 0.738], ["Hf", 0.5382, 0.8849, 0.6676], ["O", 0.0821, 0.1265, 0.688], ["O", 0.3893, 0.6972, 0.638], ["O", 0.3505, 0.3053, 0.9055], ["O", 0.9271, 0.6894, 0.9059], ["O", 0.4015, 0.6381, 0.7429], ["O", 0.8214, 0.645, 0.6391], ["O", 0.8246, 0.1581, 0.9611], ["O", 0.8842, 0.1836, 0.6393], ["Sc", 0.5852, 0.6977, 0.7213], ["O", 0.8656, 0.6721, 0.9604], ["Hf", 0.6299, 0.1581, 0.8833], ["O", 0.0274, 0.8346, 0.6915], ["Hf", 0.7184, 0.0605, 0.7269], ["O", 0.7607, 0.7226, 0.7946], ["O", 0.8083, 0.5775, 0.6917], ["Hf", 0.2378, 0.6632, 0.8262], ["O", 0.844, 0.538, 0.759], ["O", 0.6793, 0.451, 0.9106], ["O", 0.3687, 0.857, 0.8066], ["O", 0.8269, 0.2995, 0.8056], ["O", 0.9176, 0.0689, 0.7403], ["Hf", 0.5645, 0.8126, 0.8677], ["Hf", 0.8737, 0.4772, 0.8272], ["O", 0.583, 0.0565, 0.694], ["Sc", 0.9954, 0.862, 0.9364], ["O", 0.3646, 0.1544, 0.9599], ["Hf", 0.6578, 0.2217, 0.778], ["O", 0.6233, 0.9312, 0.907], ["O", 0.1861, 0.3889, 0.6384], ["O", 0.9699, 0.0235, 0.9116], ["O", 0.4923, 0.1932, 0.8601], ["O", 0.1366, 0.3085, 0.7917], ["O", 0.4516, 0.4239, 0.7947], ["O", 0.1563, 0.8692, 0.9607], ["O", 0.5463, 0.6028, 0.6834], ["O", 0.2756, 0.7789, 0.7456], ["Hf", 0.378, 0.0078, 0.8347], ["O", 0.6811, 0.4284, 0.8091], ["Hf", 0.147, 0.4804, 0.94], ["Sc", 0.9931, 0.3674, 0.7789], ["O", 0.3884, 0.7175, 0.6908], ["O", 0.4933, 0.0036, 0.6411], ["O", 0.302, 0.7931, 0.914], ["O", 0.4892, 0.4643, 0.9599]]}, "definitions": "The barrier for holes is the channel's valence edge less the insulator's, and that for electrons is the insulator's conduction edge less the channel's. By our own rule, the glass's valence edge passes over one filled level for every 20 anions, which in oxides usually puts it 0.2 to 0.7 eV under the highest, and with nitrogen can put it further. Its conduction edge passes over up to as many empty levels that are spread over fewer than ten atoms.", "run_times": ["r²SCAN and HSE06 on the channel's crystal (4 atoms): 11 s on 16 vCPUs (Intel Xeon).", "melt, quench and vibrations of the glass with PET-MAD, 6 runs (87 atoms): 2,039 to 2,196 s each on 4 vCPUs (AMD EPYC).", "r²SCAN relaxation of the glass in the DFT code, 6 runs (87 atoms): 123 to 295 s each on 16 vCPUs (AMD EPYC, Intel Xeon).", "levels of the glass in the DFT code, once with HSE06 and twice with dielectric-dependent PBE0, 6 runs (87 atoms): 292 to 955 s each on 16 vCPUs (AMD EPYC, Intel Xeon).", "melt and quench of the insulator on the channel with PET-MAD, 10 runs (293 atoms): 838 to 5,181 s each on 16 vCPUs (AMD EPYC, Intel Xeon).", "r²SCAN relaxation of the stack in the DFT code, 10 runs (383 atoms): 419 to 1,387 s each on 16 vCPUs (AMD EPYC, Intel Xeon)."]}